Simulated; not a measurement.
{"formula": "BaTaP", "space_group": "P4/nmm", "property": "Bader charges", "method": {"name": "r²SCAN+rVV10, with Bader's analysis of the density", "program": "our DFT code", "known_error": "In our tests on over 100 crystals, our DFT code's and VASP's mean charges of an element differed by 0.01 e in the median, and by about 0.3 e at most, in perchlorates, where our DFT code's match a calculation with all the electrons."}, "notes": ["A Bader charge is not an oxidation state: in a salt it's usually smaller, and in an alloy it also counts how the atoms share the space.", "Our own script averages the atoms' charges, and gives any maximum of the density on a bond between two like atoms of a non-metal or metalloid to those atoms.", "Electrons between the atoms, as in an electride, count as an atom's unless the density has a maximum there.", "The values leave out spin–orbit coupling."], "structure": {"origin_choice": 2, "cell": {"a": 3.958, "c": 10.903}, "sites": [["Ba", "2c", 0.25, 0.25, 0.2995], ["Ta", "2a", 0.75, 0.25, 0], ["P", "2c", 0.25, 0.25, 0.8455]], "relaxed_in": "r²SCAN+rVV10", "starting_structure": "a calculated one from the Alexandria database"}, "values": {"mean_charges_e": {"Ba": 0.91, "Ta": 0.78, "P": -1.69}, "mean_basin_volumes_Å3": {"Ba": 41.2, "Ta": 16.8, "P": 27.3}}, "ground_state": {"method": "r²SCAN+rVV10", "program": "our DFT code", "energy_above_hull_meV_per_atom": 131, "magnetic_order": "none"}, "run_times": {"this_property": ["Our DFT code, r²SCAN+rVV10 single point with Bader charges (6 atoms, 486 k-points): 15 s on 4 vCPUs (AMD EPYC)."]}}